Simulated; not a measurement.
{"formula": "K6HgO2", "space_group": "P-31m", "property": "electric field gradients and quadrupole couplings", "method": {"name": "r²SCAN+rVV10", "program": "dft", "known_error": "These runs use's own PAW data, which differ from the ground state's."}, "notes": ["The gradients are for atoms at rest. Vzz is the tensor's principal value of largest size. A coupling is the size of eQVzz/h, for the isotope's tabulated quadrupole moment Q (Stone, IAEA, INDC(NDS)-0833, 2021).", "Spin–orbit coupling is left out, which can move the gradients at and beside Hg. In our tests it moved some heavy elements' by next to nothing, and Bi's in Bi₂Se₃ by over half.", "We haven't compared a gradient at Hg with measurement, so the known error doesn't cover it."], "caution": "Some of these results are doubtful; see the notes after them.", "structure": {"cell": {"a": 7.016, "c": 7.495}, "sites": [["K", "6k", 0.4015, 0, 0.3037], ["Hg", "1a", 0, 0, 0], ["O", "2d", "1/3", "2/3", 0.5]], "relaxed_in": "r²SCAN+rVV10", "starting_structure": "a calculated one from the Alexandria database"}, "values": {"sites": {"K": {"Vzz_1e21_V_per_m2": 4.36, "asymmetry": 0.59, "isotope": "39K", "quadrupole_coupling_size_MHz": 6.35, "highest_NQR_line_MHz": 3.36}, "Hg": {"Vzz_1e21_V_per_m2": 13.1, "asymmetry": 0.0, "Vzz_axis": "along c", "isotope": "201Hg", "quadrupole_coupling_size_MHz": 123, "highest_NQR_line_MHz": 61.3}, "O": {"Vzz_1e21_V_per_m2": -0.35, "asymmetry": 0.0, "isotope": "17O", "quadrupole_coupling_size_MHz": 0.214, "highest_NQR_line_MHz": 0.064}}}, "ground_state": {"method": "r²SCAN+rVV10", "program": "dft", "energy_above_hull_meV_per_atom": 74, "magnetic_order": "none"}, "notes_on_the_results": {"notes": ["At K and O, a coarser mesh of k-points may change the gradient by up to a quarter, or by 0.04 × 10²¹ V/m² where it is small."]}, "run_times": {"this_property": ["r²SCAN+rVV10 single point with electric field gradients (9 atoms, 1,584 k-points): 90 s on 4 vCPUs (Intel Xeon).", "r²SCAN+rVV10 single point with electric field gradients on a coarser k-mesh as a check (9 atoms, 9×9×9 k-mesh): 1.9 min on 4 vCPUs (Intel Xeon).", "Together these used 14 vCPU-minutes."]}}